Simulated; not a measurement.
{"formula": "Ca2MgAg3Zn4", "space_group": "P-4m2", "property": "electric field gradients and quadrupole couplings", "method": {"name": "r²SCAN", "program": "dft", "known_error": "In our tests on 74 crystals, 83 quadrupole couplings of various elements lay typically 10% from the measured ones, and within 25% four times in five, though small ones can be far off."}, "notes": ["The gradients are for atoms at rest. Vzz is the tensor's principal value of largest size. A coupling is the size of eQVzz/h, for the isotope's tabulated quadrupole moment Q (Stone, IAEA, INDC(NDS)-0833, 2021). A site's number counts its element's sites in the structure's order."], "caution": "Some of these results are doubtful; see the notes after them.", "values": {"sites": {"Ca": {"Vzz_1e21_V_per_m2": 1.63, "asymmetry": 0.37, "isotope": "43Ca", "quadrupole_coupling_size_MHz": 1.61, "highest_NQR_line_MHz": 0.34}, "Mg": {"Vzz_1e21_V_per_m2": -0.36, "asymmetry": 0.0, "isotope": "25Mg", "quadrupole_coupling_size_MHz": 1.71, "highest_NQR_line_MHz": 0.514}, "Ag1": {"Vzz_1e21_V_per_m2": -3.71, "asymmetry": 0.0}, "Ag2": {"Vzz_1e21_V_per_m2": -5.36, "asymmetry": 0.01}, "Zn1": {"Vzz_1e21_V_per_m2": -1.07, "asymmetry": 0.0, "Vzz_axis": "along c", "isotope": "67Zn", "quadrupole_coupling_size_MHz": 3.16, "highest_NQR_line_MHz": 0.949}, "Zn2": {"Vzz_1e21_V_per_m2": -0.85, "asymmetry": 0.0, "Vzz_axis": "along c", "isotope": "67Zn", "quadrupole_coupling_size_MHz": 2.52, "highest_NQR_line_MHz": 0.755}, "Zn3": {"Vzz_1e21_V_per_m2": -3.68, "asymmetry": 0.3, "Vzz_axis": "along c (towards a neighbouring Ag)", "isotope": "67Zn", "quadrupole_coupling_size_MHz": 10.8, "highest_NQR_line_MHz": 3.2}}}, "structure": {"cell": {"a": 4.132, "c": 11.965}, "sites": [["Ca", "2g", 0, 0.5, 0.2556], ["Mg", "1a", 0, 0, 0], ["Ag", "1b", 0.5, 0.5, 0], ["Ag", "2g", 0, 0.5, 0.6373], ["Zn", "1c", 0.5, 0.5, 0.5], ["Zn", "1d", 0, 0, 0.5], ["Zn", "2g", 0, 0.5, 0.8519]], "relaxed_in": "r²SCAN", "starting_structure": "a calculated one from the Alexandria database"}, "ground_state": {"method": "r²SCAN", "program": "dft", "energy_above_hull_meV_per_atom": 70, "magnetic_order": "none"}, "notes_on_the_results": {"notes": ["At Zn2, a coarser mesh of k-points changes the gradient by 5%.", "At Ca, Mg, Ag1 and Ag2, a coarser mesh of k-points may change the gradient by up to a quarter, or by 0.04 × 10²¹ V/m² where it is small."]}, "run_times": {"this_property": ["r²SCAN single point with electric field gradients, 2 runs (10 atoms): 17 s (968 k-points) and 34 s (1,960 k-points) on 16 vCPUs (AMD EPYC)."]}}